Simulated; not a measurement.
{"formula": "SrZn2Ga3", "space_group": "P6/mmm", "property": "optical response and colour of a metal", "method": {"name": "r²SCAN", "program": "dft", "known_error": "In our tests on 21 metals, its reflectance near 633 nm missed the measured one by 4 percentage points in the median, but by 19 to 28 in copper, TiN and AuAl₂, and in an earlier test by 38 in VN."}, "notes": ["The spectrum is that of independent particles, without local fields or spin–orbit coupling. The free electrons' damping isn't calculated, but taken as 0.1 eV. The transitions between bands are smeared by 0.1 eV, and their lifetimes, which would smooth peaks and dips, are left out.", "A reflectance is a flat surface's at normal incidence, and the colour is that of its mirror reflection in daylight. They and ε are means over polarisations. The film is free-standing and has that mean ε, and the sunlight is AM1.5G. The sphere is far smaller than the wavelength, and a value for a range is a mean over photon energy. The dip is the lowest clear local minimum from 390 to 750 nm, and its place is only rough.", "The lowest plasmon is taken as the first energy at which ε₁ rises through zero with an ε₂ under 2, or under 5 if that zero is sharp. The strongest peak of energy loss can lie far higher. Over 8 eV ε₁ often grazes zero, so the plasmon can be many eV wide, and another zero could have counted. Its energy hasn't been tested against measurement."], "structure": {"cell": {"a": 5.712, "c": 4.145}, "sites": [["Sr", "1a", 0, 0, 0], ["Zn", "2c", "1/3", "2/3", 0], ["Ga", "3g", 0.5, 0, 0.5]], "relaxed_in": "r²SCAN", "starting_structure": "a calculated one from the Alexandria database"}, "values": {"unscreened_plasma_energy_of_free_electrons_eV": 7.33, "least_unscreened_plasma_energy_over_polarisations_eV": 7.28, "polarisation_of_plasmon_and_onset": "none, as they are those of the mean ε", "lowest_plasmon_eV": 12.6, "interband_onset_eV": null, "reflectance_percent": {"450 nm": 71, "550 nm": 61, "633 nm": 67, "650 nm": 67}, "permittivity_at_633_nm": {"ε1": -9.3, "ε2": 21}, "dip_in_reflectance": {"wavelength_nm": 560, "reflectance_percent": 60}, "interband_ε2": {"0.5 eV": 83, "0.75 eV": 46, "1 eV": 35, "1.25 eV": 27, "1.5 eV": 25, "2 eV": 20, "3 eV": 14, "5 eV": 4.0}, "plasmonic_quality_−ε1/ε2_at_633_nm": 0.45, "colour_CIELAB": {"L*": 83, "a*": 4, "b*": -6, "C*": 8}, "sunlight_absorbed_by_an_opaque_piece_percent": 26, "daylight_through_a_10_nm_film_percent": 18, "width_of_hyperbolic_range_eV": 0.0, "absorption_of_a_small_sphere_in_water_um2_per_um3": {"400 to 700 nm": 11, "700 to 1350 nm": 3.6}, "mean_interband_ε2_from_800_to_2500_nm": 40}, "ground_state": {"method": "r²SCAN", "program": "dft", "energy_above_hull_meV_per_atom": 126, "magnetic_order": "none"}, "notes_on_the_results": {"notes": ["The free electrons' plasma energy is 7.33 eV (7.3 across c and 7.4 along c). With the transitions between bands, the lowest plasmon lies at 12.60 eV, where the mean ε₁ rises through zero and ε₂, with the free electrons' part, is 0.30.", "Up to 8 eV, the mean ε₂ of the transitions between bands has local peaks of 85 at 0.4 eV and 25 at 2.4 eV. It is already over 1 at 0.3 eV, the lowest energy that is looked at, so no onset is given. A clear window, in which it stays under 1 just above the plasmon, is looked for only where the plasmon lies under 5 eV.", "At 633 nm, depending on the polarisation, it reflects 70% across c and 60% along c, a contrast of 9 points by the unrounded values.", "The absorption of a small sphere of it in water has no strong, clear peak between 0.5 and 5 eV, but rises to 75 μm² per μm³ by 5 eV. The sphere's plasmon needs ε₁ near −3.5 and a small ε₂.", "From 1.71 eV to 1.93 eV, ε₁ is negative for one polarisation and positive for another. But to count as hyperbolic it has to be larger in size than ε₂ in both, and no such range is 0.05 eV wide. Within that stretch it comes nearest at 1.80 eV, where ε is −19 + 18i across c and 3.8 + 22i along c."]}, "run_times": {"this_property": ["r²SCAN single point with independent-particle optics (6 atoms, 704 k-points, 79 bands, k·p interpolation between the k-points): 82 s on 4 vCPUs (Intel Xeon)."]}}